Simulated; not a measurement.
{"formula": "SrMgIn3", "space_group": "I-4m2", "property": "pair of antisites", "of": {"defect": "In and Mg on each other's sites", "charge": 0}, "method": {"name": "r²SCAN supercell, relaxed in a fixed cell", "program": "dft", "known_error": "It wasn't checked against measurement; in our tests larger cells changed it by up to 0.52 eV, and may change it by more where the two atoms aren't neighbours or leave their sites."}, "notes": ["Two nearby atoms of unlike elements, from among In, Mg and Sr, were exchanged in a supercell of 50 atoms that repeats every 10.5 Å, and all atoms were relaxed in the fixed cell.", "An element's sites are numbered in the order in which the structure lists them."], "caution": "The crystal's structure or ground state is in some doubt; see the notes after the results.", "values": {"energy_to_exchange_two_nearby_atoms_eV": 0.19}, "structure": {"cell": {"a": 4.697, "c": 12.68}, "sites": [["Sr", "2a", 0, 0, 0], ["Mg", "2c", 0, 0.5, 0.25], ["In", "2d", 0, 0.5, 0.75], ["In", "4e", 0, 0, 0.389]], "relaxed_in": "r²SCAN", "starting_structure": "a calculated one from the Materials Project"}, "ground_state": {"method": "r²SCAN", "program": "dft", "energy_above_hull_meV_per_atom": 0, "magnetic_order": "none"}, "notes_on_the_results": {"notes": ["The cheapest pair that stays exchanged is In1–Mg (3.32 Å), whose exchange takes 0.19 eV.", "The mean distance to the atoms that were nearest to each site goes from 2.94 to 2.90 Å with Mg on In1's site (4 In) and from 2.94 to 2.96 Å with In on Mg's site (4 In).", "A learned potential (PET-OMat) gave DFT its first guesses, and found no other low minimum by pushing the atoms around this pair, leaving aside any in which it goes back. Also relaxed: In2–Mg (2.94 Å), 0.40 eV higher; In1–Sr (6.13 Å) from a pushed guess, 2.99 eV higher; In1–Sr (6.13 Å) from its first guess, 3.00 eV higher. Part of that comparison is only on the relaxation's coarser k-points. In1–Sr (3.95 Å) doesn't count, since on relaxing one of the two atoms goes back to its own site. Further pairs were relaxed only with that potential, which puts Mg–Sr (3.95 Å) and In2–Sr (3.61 Å) higher, though it can misrank them.", "The remaining notes are on the crystal's structure and ground state.", "Learned potentials relaxed some other structures of this formula and put them higher, and DFT didn't calculate them, so one may still be lower."]}, "run_times": {"this_property": ["The learned potential PET-OMat, relaxations of a supercell with an antisite pair, 2 runs (50 atoms): 53 s (5 defect positions) and 58 s (1 defect position) on 16 vCPUs (AMD EPYC).", "r²SCAN relaxation in a fixed cell, 7 runs (50 atoms, 12 k-points): from 45 s (4 steps) to 1.7 min (11 steps) on 16 vCPUs (AMD EPYC), summing to 6.5 min.", "r²SCAN single point, 4 runs: from 19 s (5 atoms, 1,200 k-points) to 3.8 min (50 atoms, 120 k-points) on 16 vCPUs (AMD EPYC), summing to 11 min.", "r²SCAN single point (5 atoms, 120 k-points): 10 s on 4 vCPUs (AMD EPYC).", "Together these used 5.3 vCPU-hours.", "Its runs, timed or not, include those on the perfect crystal."]}}